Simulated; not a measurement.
{"formula": "Y3NiZn2", "space_group": "Pnma", "property": "Bader charges", "method": {"name": "r²SCAN, with Bader's analysis of the density", "program": "our DFT code", "known_error": "In our tests on over 100 crystals, our DFT code's and VASP's mean charges of an element differed by 0.01 e in the median, and by about 0.3 e at most, in perchlorates, where our DFT code's match a calculation with all the electrons."}, "notes": ["Sites are numbered by element in the order of the structure's list, and are given only where an element's atoms differ by 0.05 e or more.", "A Bader charge is not an oxidation state: in a salt it's usually smaller, and in an alloy it also counts how the atoms share the space.", "Our own script averages the atoms' charges, and gives any maximum of the density on a bond between two like atoms of a non-metal or metalloid to those atoms.", "Electrons between the atoms, as in an electride, count as an atom's unless the density has a maximum there."], "values": {"mean_charges_e": {"Y": 1.43, "Ni": -1.44, "Zn": -1.43}, "charges_of_unlike_sites_e": {"Zn1": -1.58, "Zn2": -1.29}, "mean_basin_volumes_Å3": {"Y": 18.4, "Ni": 22.1, "Zn": 28.2}}, "structure": {"cell": {"a": 11.976, "b": 4.501, "c": 9.907}, "sites": [["Y", "4c", 0.0578, 0.25, 0.1119], ["Y", "4c", 0.2401, 0.25, 0.7871], ["Y", "4c", 0.3949, 0.25, 0.0662], ["Ni", "4c", 0.1195, 0.25, 0.3729], ["Zn", "4c", 0.2996, 0.25, 0.4877], ["Zn", "4c", 0.4872, 0.25, 0.7915]], "relaxed_in": "r²SCAN", "starting_structure": "a calculated one from the Alexandria database"}, "ground_state": {"method": "r²SCAN", "program": "our DFT code", "energy_above_hull_meV_per_atom": 28, "magnetic_order": "none"}, "run_times": {"this_property": ["Our DFT code, r²SCAN single point with Bader charges (24 atoms, 192 k-points): 71 s on 16 vCPUs (Intel Xeon)."]}}